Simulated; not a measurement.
{"formula": "GdPaO4", "space_group": "R-3m", "property": "band gap", "method": {"name": "HSE06, without phonons or spin–orbit coupling, but for the values that name the coupling", "program": "dft", "known_error": "In our three tests on gaps that end in an empty f level, HSE06 without spin–orbit coupling lay 0 to 1.1 eV above the measured optical gap."}, "notes": ["Whether the gap is direct is judged in the zone of the magnetic cell, which is 4 times as large as the crystal's primitive cell and folds its bands.", "That is with the moments along c, and is only an estimate, since a magnet's band edges may be other states in the two methods.", "The remaining notes are on the crystal's structure and ground state.", "Few compounds of Pa have been made, so a missing competing phase is likelier than usual.", "r²SCAN can choose the wrong magnetic order, or give one to a crystal that really has none."], "values": {"band_gap_eV": 4.99, "gap_type": "indirect", "least_direct_gap_eV": 5.04, "band_gap_with_spin_orbit_eV": 4.8}, "structure": {"cell": {"a": 3.873, "c": 18.394}, "sites": [["Gd", "3a", 0, 0, 0], ["Pa", "3b", 0, 0, 0.5], ["O", "6c", 0, 0, 0.1315], ["O", "6c", 0, 0, 0.3819]], "relaxed_in": "r²SCAN", "starting_structure": "a calculated one from the Alexandria database"}, "ground_state": {"method": "r²SCAN", "program": "dft", "energy_above_hull_meV_per_atom": 0, "band_gap_eV": 3.53, "band_gap_with_spin_orbit_eV": 3.34, "magnetic_order": "antiferromagnetic"}, "notes_on_the_results": {"notes": ["The gap with spin–orbit coupling is HSE06's, less the 0.19 eV that the coupling takes from the gap in r²SCAN on this structure."]}, "run_times": {"this_property": ["HSE06 single point with band energies (24 atoms, 20 k-points, bands at 8 k-points, spin-polarised): 7.8 min on 16 vCPUs (AMD EPYC)."]}}